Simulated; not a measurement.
{"formula": "In2SnSe3", "space_group": "P2_1/m", "property": "relaxed structure and formation energy", "method": {"name": "r²SCAN+rVV10", "program": "dft", "known_error": "On layered crystals in our tests, it missed measured formation enthalpies by 0.08 eV per atom and volumes by 1.9% on average. Its competing phases and elements may have used any of our builds. Put on one zero, their energies agreed within 0.13 meV per atom in nine of ten, but about one magnetic run in fifty ended in another state."}, "notes": ["The values with spin–orbit coupling rest on a further run, with no atom moved. All the others leave it out.", "The hull is built from a list of measured and predicted phases of these elements, in the same method. Most of those were relaxed by a learned potential and then loosely by DFT, which in a few left the potential's cell as it was.", "A label such as In1 counts that element's sites, in the structure's order.", "The formation energy is relative to fcc In, grey Sn and trigonal Se.", "Our list of phases has no other structure of this formula, so none was compared."], "caution": "Some of these results are doubtful; see the notes after them.", "structure": {"cell": {"a": 6.539, "b": 4.17, "c": 12.653, "beta": 95.7}, "sites": [["In", "2e", 0.0118, 0.25, 0.3613], ["In", "2e", 0.0562, 0.25, 0.1235], ["Sn", "2e", 0.4267, 0.25, 0.6635], ["Se", "2e", 0.1787, 0.25, 0.917], ["Se", "2e", 0.4381, 0.25, 0.2037], ["Se", "2e", 0.755, 0.25, 0.5395]], "relaxed_in": "r²SCAN+rVV10", "before_relaxation": {"source": "a calculated one from the Alexandria database", "space_group": "P2_1/m", "cell": {"a": 6.652, "b": 4.245, "c": 13.386, "beta": 98.5}, "sites": [["In", "2e", 0.0132, 0.25, 0.3551], ["In", "2e", 0.0946, 0.25, 0.1068], ["Sn", "2e", 0.4286, 0.25, 0.6394], ["Se", "2e", 0.1531, 0.25, 0.9076], ["Se", "2e", 0.4409, 0.25, 0.2218], ["Se", "2e", 0.7536, 0.25, 0.5335]]}}, "values": {"formation_energy_eV_per_atom": -0.474, "energy_above_hull_meV_per_atom": 121, "cohesive_energy_eV_per_atom": 3.28, "band_gap_eV": 0.55, "gap_is_direct": false, "least_direct_gap_eV": 0.63, "density_g_per_cm3": 5.66, "volume_Å3_per_atom": 28.61, "magnetic_order": "none", "formation_energy_with_spin_orbit_eV_per_atom": -0.47, "band_gap_with_spin_orbit_eV": 0.53, "least_direct_gap_with_spin_orbit_eV": 0.61, "dimensions_of_bonding": 2, "is_polar": false, "nearest_neighbours_Å": {"In–Se": 2.6, "Sn–Se": 2.77}, "neighbours": {"In1": "3 Se (2 at 2.80 and 1 at 2.94 Å), 1 In at 3.05 Å and 2 Sn at 3.53 Å", "In2": "4 Se (1 at 2.60, 2 at 2.61 and 1 at 2.81 Å) and 1 In at 3.05 Å [InSe₄, with angles of 91, 92, 106 and 127°]", "Sn": "5 Se (2 at 2.77, 1 at 2.78 and 2 at 3.43 Å) and 2 In at 3.53 Å [1 more Se at 3.74 Å]", "Se1": "3 In (2 at 2.61 and 1 at 2.81 Å)", "Se2": "1 In at 2.60 Å and 2 Sn at 2.77 Å", "Se3": "3 Sn (1 at 2.78 and 2 at 3.43 Å) and 3 In (2 at 2.80 and 1 at 2.94 Å)"}, "lowest_mixture_of_other_formulas": [{"formula": "InSe", "space_group": "R3m", "share_of_atoms": 0.667, "formation_energy_eV_per_atom": -0.654, "structure_is_from": "the Materials Project"}, {"formula": "SnSe", "space_group": "Pnma", "share_of_atoms": 0.333, "formation_energy_eV_per_atom": -0.478, "structure_is_from": "the Materials Project"}], "energy_above_that_mixture_meV_per_atom": 121}, "notes_on_the_results": {"notes": ["DFT reaches this structure both by itself and after a learned potential has taken the relaxation's first steps. No distortion of lower symmetry was looked for, except any that an order of spins or orbitals brings, so the crystal may be unstable against one.", "With a gap as narrow as this crystal's, r²SCAN+rVV10 can put the wrong valley lowest, as it does in Ge.", "Through its 3 Se, In1 shares edges with 2 In and 1 Sn, and corners with 2 In (In–Se–In 96°) and 7 Sn. Through its 4 Se, In2 shares edges with 2 In, and corners with 2 In (In–Se–In 106°) and 2 Sn. Through its 5 Se, Sn shares edges with 1 In and 4 Sn, and corners with 9 In.", "The strongest bonds, judged by their lengths, form layers, and the shortest contact between those is Sn–Se at 3.43 Å.", "No moments survive from a start with parallel spins.", "The band gap is indirect, from a point near k = (0.38, 0, −0.28) to a point near k = (0.44, 0, −0.51). At their nearest, the two edges' k-points lie 0.13 Å⁻¹ apart. The least direct gap lies at a point near k = (0.42, 0, −0.44). Here k is in the reciprocal axes of the conventional cell.", "At its size, the gap in r²SCAN+rVV10 is typically 20 to 40% too narrow, by our tests, and can be under half the real one."]}, "run_times": {"relaxation_and_ground_state": ["The learned potential PET-MAD, first guess at the structure, which DFT may not use (12 atoms): 10 s on 4 vCPUs (Intel Xeon).", "r²SCAN+rVV10 single point, 3 runs (12 atoms): from 13 s (36 k-points) to 24 s (30 k-points, spin-polarised) on 4 vCPUs (AMD EPYC), summing to 58 s.", "r²SCAN+rVV10 relaxation, 4 runs (12 atoms): from 12 s (135 k-points, 2 steps) to 32 s (60 k-points, 15 steps) on 16 vCPUs (AMD EPYC), summing to 70 s.", "r²SCAN+rVV10 single point with band energies, 3 runs (12 atoms, 72 k-points): from 5 s (bands at 22 k-points) to 20 s (bands at 130 k-points) on 16 vCPUs (AMD EPYC), summing to 31 s.", "r²SCAN+rVV10+SOC single point with band energies (12 atoms, 36 k-points, bands at 16 k-points): 17 s on 16 vCPUs (AMD EPYC).", "Together these used 36 vCPU-minutes."]}}